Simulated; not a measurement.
{"formula": "Tl3CoCl5", "space_group": "I4/mcm", "property": "magnetic ordering temperature, exchange couplings and magnons", "method": {"name": "r²SCAN+U+rVV10 (U = 2.3 eV on Co) fit to collinear orders' energies, with a classical Monte Carlo", "program": "The DFT code and UppASD 6.0.2", "known_error": "On oxides and fluorides with a U it was mostly too low, and came within a quarter of the measured ordering temperature for 7 of 9 in our first test but only 1 of 11 in a second, where it gave 0.1 to 2 times the measured one, and it was far too high for a ferromagnetic iodide."}, "notes": ["The couplings are from the energies of collinear orders, with the relaxed crystal held. 11 runs were made, in cells of up to 36 atoms. The k-meshes have 15 to 27 points.", "The magnons are from linear spin-wave theory without anisotropy.", "The Curie–Weiss temperature is much rougher than an ordering temperature, and can have the wrong sign where couplings compete.", "A coupling's neighbours are the number of such pairs that an atom of its first site has, on average.", "With the same couplings, quantum spins S would have mean-field and Curie–Weiss temperatures (S + 1)/S times as large as these classical ones.", "With a U the couplings and magnons may still be too strong. Classical spins order too low, which can hide that in the temperature.", "The values leave out spin–orbit coupling.", "The remaining notes are on the crystal's structure and ground state.", "In our tests on five chlorides and bromides, the gap in r²SCAN with a U was up to 1.5 eV too narrow.", "r²SCAN+U+rVV10 can choose the wrong magnetic order, or give one to a crystal that really has none."], "structure": {"cell": {"a": 8.222, "c": 14.502}, "sites": [["Tl", "4a", 0, 0, 0.25], ["Tl", "8h", 0.1559, 0.6559, 0], ["Co", "4b", 0, 0.5, 0.25], ["Cl", "4c", 0, 0, 0], ["Cl", "16l", 0.1548, 0.6548, 0.3453]], "relaxed_in": "r²SCAN+U+rVV10 (U = 2.3 eV on Co)", "starting_structure": "a measured one from the Crystallography Open Database"}, "values": {"neel_temperature_K": 5.0, "mean_field_temperature_K": 6.5, "curie_weiss_temperature_K": -4.4, "model_keeps_the_order": true, "magnon_bandwidth_meV": 1.2, "fastest_magnon_speed_km_per_s": 0.65, "mean_spins_with_what_they_induce_μB": {"Co": 3.0}, "chief_couplings": [{"pair": "Co–Co", "distance_Å": 5.81, "neighbours": 4, "spins": "opposed", "J_meV": -0.28}, {"pair": "Co–Co", "distance_Å": 7.25, "neighbours": 2, "spins": "opposed", "J_meV": -0.14}, {"pair": "Co–Co", "distance_Å": 9.29, "neighbours": 8, "spins": "parallel", "J_meV": 0.03}]}, "ground_state": {"method": "r²SCAN+U+rVV10", "program": "dft", "energy_above_hull_meV_per_atom": 3, "magnetic_order": "antiferromagnetic"}, "notes_on_the_results": {"notes": ["They are fitted to E = −Σ J e·e over pairs of unit vectors, so a positive J favours parallel spins. There are 4 couplings, out to 9.3 Å, which take in those of longer bonds. Of the couplings, 1 is too small to tell from none, and taken as none. The fit misses the energies by 0.02 meV per spin, where those energies span 1.4 meV per spin.", "All of one atom's couplings add up to: Co +1.69 meV. In such a sum each counts as positive where it favours this order. In the model, parallel spins lie 1.4 meV per spin above this order, with the structure held.", "In the model this order is stable against every small turn, so no spiral, canting or other order lies lower."]}, "run_times": {"this_property": ["r²SCAN+U+rVV10 single point, 2 runs (18 atoms, 3×3×3 k-mesh, spin-polarised): 19 to 32 s each on 4 vCPUs (AMD EPYC).", "r²SCAN+U+rVV10 single point, 9 runs (36 atoms, spin-polarised): from 14 s (18 k-points) to 32 s (16 k-points) on 16 vCPUs (AMD EPYC), summing to 3.1 min.", "UppASD, classical Heisenberg Monte Carlo temperature scan with the model's ground state and spin waves (2 spins and 14 couplings per cell, supercells of some thousands of spins): 14 s on 16 vCPUs (Intel Xeon).", "Together these used 57 vCPU-minutes."]}}